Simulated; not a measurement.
{"formula": "Ag8SiSe6", "space_group": "Pmn2_1", "property": "electric field gradients and quadrupole couplings", "method": {"name": "r²SCAN", "program": "dft", "known_error": "In our tests on 74 crystals, 83 quadrupole couplings of various elements lay typically 10% from the measured ones, and within 25% four times in five, though small ones can be far off."}, "notes": ["The gradients are for atoms at rest. Vzz is the tensor's principal value of largest size. A site's number counts its element's sites in the structure's order.", "The remaining notes are on the crystal's structure and ground state.", "r²SCAN puts Cu's and Ag's filled d levels too high, so such a compound's gap is typically 0.6 to 1.1 eV too narrow, and can close."], "caution": "Some of these results are doubtful; see the notes after them.", "values": {"sites": {"Ag1": {"Vzz_1e21_V_per_m2": -4.24, "asymmetry": 0.32, "Vzz_axis": "at 17° to its shortest bond (to Se)"}, "Ag2": {"Vzz_1e21_V_per_m2": -9.81, "asymmetry": 0.84, "Vzz_axis": "towards a neighbouring Se"}, "Ag3": {"Vzz_1e21_V_per_m2": 9.18, "asymmetry": 0.43, "Vzz_axis": "at 88° to its shortest bond (to Se)"}, "Ag4": {"Vzz_1e21_V_per_m2": 9.53, "asymmetry": 0.97}, "Ag5": {"Vzz_1e21_V_per_m2": -6.55, "asymmetry": 0.82, "Vzz_axis": "towards a neighbouring Se"}, "Si": {"Vzz_1e21_V_per_m2": 0.71, "asymmetry": 0.5}, "Se1": {"Vzz_1e21_V_per_m2": 6.02, "asymmetry": 0.13}, "Se2": {"Vzz_1e21_V_per_m2": 19.0, "asymmetry": 0.35}, "Se3": {"Vzz_1e21_V_per_m2": -2.46, "asymmetry": 0.74}, "Se4": {"Vzz_1e21_V_per_m2": 18.5, "asymmetry": 0.05}, "Se5": {"Vzz_1e21_V_per_m2": 20.0, "asymmetry": 0.13}}}, "structure": {"cell": {"a": 7.924, "b": 7.727, "c": 10.828}, "sites": [["Ag", "2a", 0, 0.1207, 0], ["Ag", "2a", 0, 0.2225, 0.4354], ["Ag", "4b", 0.1963, 0.038, 0.2252], ["Ag", "4b", 0.1987, 0.6489, 0.1122], ["Ag", "4b", 0.2089, 0.6039, 0.8211], ["Si", "2a", 0, 0.7505, 0.4758], ["Se", "2a", 0, 0.3189, 0.2002], ["Se", "2a", 0, 0.5115, 0.6021], ["Se", "2a", 0, 0.7884, 0.953], ["Se", "2a", 0, 0.9841, 0.6038], ["Se", "4b", 0.2399, 0.7505, 0.3586]], "relaxed_in": "r²SCAN", "starting_structure": "a calculated one from the Alexandria database"}, "ground_state": {"method": "r²SCAN", "program": "dft", "energy_above_hull_meV_per_atom": 0, "magnetic_order": "none"}, "notes_on_the_results": {"notes": ["By Löwdin's projections, Ag2's d orbitals hold 9.89 electrons, and dxy + dx²−y² − (dxz + dyz)/2 − dz² is +0.04, with z along the axis of Vzz; Ag3's d orbitals hold 9.90 electrons, and dxy + dx²−y² − (dxz + dyz)/2 − dz² is −0.01, with z along the axis of Vzz; Ag4's d orbitals hold 9.90 electrons, and dxy + dx²−y² − (dxz + dyz)/2 − dz² is −0.02, with z along the axis of Vzz. These counts move charge from anions to cations, so they compare only between sites with like neighbours, and to about 0.03 electron. A positive imbalance makes Vzz more positive, but uneven p orbitals, which aren't counted, often outweigh it.", "Where the asymmetry is near 1, Vzz's sign and axis say little."]}, "run_times": {"this_property": ["r²SCAN single point with electric field gradients (30 atoms, 72 k-points): 32 s on 16 vCPUs (AMD EPYC).", "r²SCAN single point (30 atoms, 72 k-points): 66 s on 16 vCPUs (Intel Xeon).", "Together these used 26 vCPU-minutes."]}}